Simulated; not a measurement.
{"formula": "Sc4Pd2ZnIn", "space_group": "R-3m", "property": "optical response and colour of a metal", "method": {"name": "r²SCAN", "program": "dft", "known_error": "In our tests on 21 metals, its reflectance near 633 nm missed the measured one by 4 percentage points in the median, but by 19 to 28 in copper, TiN and AuAl₂, and in an earlier test by 38 in VN."}, "notes": ["The spectrum is that of independent particles, without local fields or spin–orbit coupling. The free electrons' damping isn't calculated, but taken as 0.1 eV. The transitions between bands are smeared by 0.1 eV, and their lifetimes, which would smooth peaks and dips, are left out.", "A reflectance is a flat surface's at normal incidence, and the colour is that of its mirror reflection in daylight. They and ε are means over polarisations. The film is free-standing and has that mean ε, and the sunlight is AM1.5G. The sphere is far smaller than the wavelength, and a value for a range is a mean over photon energy. The dip is the lowest clear local minimum from 390 to 750 nm, and its place is only rough.", "The lowest plasmon is taken as the first energy at which ε₁ rises through zero with an ε₂ under 2, or under 5 if that zero is sharp. The strongest peak of energy loss can lie far higher. Over 8 eV ε₁ often grazes zero, so the plasmon can be many eV wide, and another zero could have counted. Its energy hasn't been tested against measurement."], "values": {"unscreened_plasma_energy_of_free_electrons_eV": 4.78, "polarisation_of_plasmon_and_onset": "none, as they are those of the mean ε", "lowest_plasmon_eV": 12.82, "interband_onset_eV": null, "reflectance_percent": {"450 nm": 36, "550 nm": 34, "633 nm": 35, "650 nm": 36}, "permittivity_at_633_nm": {"ε1": 1.1, "ε2": 7.7}, "dip_in_reflectance": {"wavelength_nm": 400, "reflectance_percent": 32}, "interband_ε2": {"0.5 eV": 34, "0.75 eV": 13, "1 eV": 7.7, "1.25 eV": 8.7, "1.5 eV": 7.1, "2 eV": 7.6, "3 eV": 8.0, "5 eV": 12}, "colour_CIELAB": {"L*": 65, "a*": 1, "b*": -1, "C*": 2}, "sunlight_absorbed_by_an_opaque_piece_percent": 46, "daylight_through_a_10_nm_film_percent": 46, "width_of_hyperbolic_range_eV": 0.0, "absorption_of_a_small_sphere_in_water_um2_per_um3": {"400 to 700 nm": 21, "700 to 1350 nm": 13}, "mean_interband_ε2_from_800_to_2500_nm": 11}, "structure": {"cell": {"a": 4.767, "c": 23.356}, "sites": [["Sc", "6c", 0, 0, 0.1201], ["Sc", "6c", 0, 0, 0.3707], ["Pd", "6c", 0, 0, 0.2481], ["Zn", "3a", 0, 0, 0], ["In", "3b", 0, 0, 0.5]], "relaxed_in": "r²SCAN", "starting_structure": "a calculated one from the Alexandria database"}, "ground_state": {"method": "r²SCAN", "program": "dft", "energy_above_hull_meV_per_atom": 52, "magnetic_order": "none"}, "notes_on_the_results": {"notes": ["The mean ε₁ first rises through zero at 1.84 eV, but with an ε₂ of 7.4 that is too damped to count as a plasmon. The lowest zero that is sharp, or has little loss, is the plasmon at 12.82 eV.", "Up to 8 eV, the mean ε₂ of the transitions between bands has a local peak of 13 at 3.9 eV. It is already over 1 at 0.3 eV, the lowest energy that is looked at, so no onset is given. A clear window, in which it stays under 1 just above the plasmon, is looked for only where the plasmon lies under 5 eV.", "Between 0.5 and 5 eV, a small sphere of it in water absorbs with its most prominent peak at 1.68 eV, where its cross-section for each volume is 24 μm² per μm³ and ε is −2.6 + 7.0i for the polarisation that absorbs most. By 5 eV that cross-section has risen further, to 41. The sphere's plasmon needs ε₁ near −3.5 and a small ε₂.", "From 4.95 eV to 5.02 eV, ε₁ is negative for one polarisation and positive for another. But to count as hyperbolic it has to be larger in size than ε₂ in both, and no such range is 0.05 eV wide. Within that stretch it comes nearest at 4.99 eV, where ε is 0.53 + 12i across c and −0.55 + 11i along c."]}, "run_times": {"this_property": ["r²SCAN single point with independent-particle optics (8 atoms, 500 k-points, 129 bands, k·p interpolation between the k-points): 68 s on 4 vCPUs (AMD EPYC)."]}}